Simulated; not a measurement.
{"fragment": "OH", "formula": "HO", "covered_by": "N(CH3)2*, 5 in the cell, or 4.5 a nm²", "face": "Mo(110)", "about": "Part of a network of reactions for the thermal atomic layer deposition of Mo on itself. The slab was cut from the crystal at rev-vdW-DF2's lattice (a = 3.149 Å), and is 6.7 Å thick, with its lowest 50% of atoms held. In rev-vdW-DF2's tests of this slab with Cl, CO and an adatom, a finer k-mesh than the energies' moved an energy of adsorption by up to 0.03 eV (1.5%), a wider cell (where the site was the same) by 0.02 eV (0.8%), and more held layers by 0.02 eV (0.9%), where the percentages are of those energies' mean size. ", "method": "Plane-wave PAW DFT in our DFT code. rev-vdW-DF2 made the structures and vibrations, from starts that learned potentials proposed, and r²SCAN+rVV10, optB88-vdW and RPBE are single points on those structures. optB88-vdW is close kin to rev-vdW-DF2, so their agreement shows little. RPBE has no dispersion, so it binds large fragments too weakly, to the slab and to each other. A star marks what is adsorbed. Energies are electronic, with no zero-point energy unless they say so. PET-MAD ran with D3 dispersion. The slab is Mo64, with its lowest 32 atoms held, in a cell of 1.12 nm² by 22.5 Å, with a dipole correction. Its k-mesh is 2×2 shifted for structures and 3×3 for energies, which are extrapolated from a Gaussian smearing of 0.2 eV. Each energy had a search for lower electronic states. rev-vdW-DF2's also tested for a magnet, and the other methods have spin only where it found one. In a bond or a structure the slab's atoms are marked (s) and the layer's (l), and z is from the slab's highest atom under the layer alone. Atoms count as bonded within 1.22 times the sum of their covalent radii plus 0.1 Å, and hollows of different stacking aren't told apart. Wavenumbers are with the slab held still, so by the reduced mass the stretch of a bond to one of its atoms is too low, by up to about half where that atom is much the lighter. The layer is held still too, so the stretch of a heavy atom's bond to one of its light atoms can be several times too low. The layer's copies are spectators, and whatever the equation names is added to them. Every structure has that same count, which stay whole on the slab but are arranged anew, and its energy is taken against the layer alone, as its own search arranged it, which needn't be the lowest way. What is added can squeeze the spectators into the rest of a small cell, which can cost more than on a wide face at this coverage. Only a metal atom that is added, bare or in a complex, may bond to spectators, and not if one of its ligands is their like. Any other bond to one counts as another species, and so as another step. Whether such a layer would form, or last at a process's temperature, isn't tested here.", "the_layer_alone_in_rev-vdW-DF2": {"copies_by_their_bonds": {"N to 2 Mo": 3, "H to 1 Mo; N to 2 Mo": 2}}, "known_errors": ["Against 9 binding energies of H, O and small molecules on Ru, Rh and Ir, derived from measurements, the mean absolute error was 0.33 eV (29% of the mean size) in rev-vdW-DF2, 0.49 (43%) in r²SCAN+rVV10, 0.33 (29%) in optB88-vdW and 0.29 (25%) in RPBE. In rev-vdW-DF2, all of them were too strong. RPBE's error is mostly that of NH₃ and two alkanes, which it binds too weakly or not at all. In rev-vdW-DF2, 7 differences between them of over 0.2 eV (0.61 on average) were 25% off, and 100% had the right sign. So rev-vdW-DF2 missed our pass mark (0.2 eV and 25%, with differences under 50% off and 85% right in sign). Trends between faces are barely tested. No measured case had a halogen, a precursor or a large ligand, or was on Mo or a compound.", "That check is of clean faces. Among spectators only two values were checked, water's binding among O on Ru and CO's barrier to burning among O on Rh (with 0.44 of a layer, against the measured 0.5), and the mean absolute error was 0.18 eV (20% of the mean size) in rev-vdW-DF2, 0.33 (37%) in r²SCAN+rVV10, 0.18 (21%) in optB88-vdW and 0.27 (30%) in RPBE. These are too few for a pass.", "A lower arrangement may exist. A fragment that is no step's reactant has seldom had such a start.", "Of 161 random states and tops on covered faces, a search twice as long from another seed found one lower by over 0.1 eV for 29 (18%), by 1.12 eV at most, and only a higher one for 25. It found one for 1 of the 2 that had none.", "In 14 random cases with no spin in the narrower cells, VASP's r²SCAN+rVV10 gave the saddles' heights over their two ends within 0.008 eV of this program's on average (1.0% of their mean size), and 0.04 eV at worst."], "search": "The learned potential PET-MAD relaxed 72 starts, and then 32 changes to the lowest. Some were set aside, as a spectator broke up (7 starts); it bonded to a spectator (1 start). Another learned potential relaxed the lowest again. DFT relaxed 5 of the proposed structures.", "reaction": "H2O(g) → OH* + 0.5 H2(g)", "its_energy_eV": {"covered": {"rev-vdW-DF2": -1.03, "r²SCAN+rVV10": -1.23, "optB88-vdW": -1.09, "RPBE": -0.36, "range": "0.87 eV, 94% of their mean size (0.20 eV without RPBE)", "signs": "agree"}, "clean": {"rev-vdW-DF2": -1.41, "r²SCAN+rVV10": -1.56, "optB88-vdW": -1.47, "RPBE": -0.88}}, "rise_from_the_clean_face_eV": {"rev-vdW-DF2": 0.38, "r²SCAN+rVV10": 0.33, "optB88-vdW": 0.38, "RPBE": 0.53, "range": "0.20 eV, 49% of their mean size (0.05 eV without RPBE)", "signs": "agree"}, "in_rev-vdW-DF2": {"bonded": "O to 3 Mo", "bonded_on_the_clean_face": "O to 3 Mo", "bonds_to_the_slab_Å": {"O1–Mo(s)": [2.14, 2.2, 2.23]}, "own_bonds_Å": {"O1–H2": 0.98}, "bader_charge_e": -0.64, "bader_charges_e": {"O1": -1.19, "H2": 0.55}, "work_function_eV": {"the_layer_alone": 3.08, "with_it": 2.91}, "wavenumbers_cm-1": "273 322 428 583 645 3564", "to_the_nearest_spectators_Å": ["H2–H(l) 1.92", "H2–H(l) 2.23", "O1–H(l) 2.47"], "structure_Å": "O1 0.00 0.00 1.13; H2 0.06 -0.07 2.10; Mo(s) -1.48 -1.06 -0.16; Mo(s) 1.35 -0.99 -0.21; Mo(s) 0.31 1.60 -0.36; H(l) 1.07 -1.20 3.28; H(l) -1.88 0.01 3.19; H(l) 0.35 2.25 2.09"}, "run_times": ["a search for a fragment's layers with the learned potential PET-MAD (136 atoms): 2,316 s on 16 vCPUs (AMD EPYC).", "anneals by molecular dynamics, and relaxations with a learned potential, and not DFT (109 atoms): 113 s on one shared H100.", "relaxations with a learned potential, and not DFT, 2 runs (109 to 111 atoms): 2 to 3 s each on one shared H100.", "rev-vdW-DF2 relaxation of a slab in our DFT code, 10 runs (109 to 111 atoms): 70 to 224 s each on 16 vCPUs (AMD EPYC, Intel Xeon).", "rev-vdW-DF2 single point on a slab in our DFT code, with a search for lower electronic states, 4 runs (109 to 111 atoms): 26 to 389 s each on 16 vCPUs (AMD EPYC).", "a search for a fragment's poses with the learned potential PET-MAD (66 atoms): 62 s on 16 vCPUs (AMD EPYC).", "a search for a fragment's poses among spectators with the learned potential PET-MAD (111 atoms): 1,030 s on 16 vCPUs (Intel Xeon).", "r²SCAN+rVV10 single point on a slab in our DFT code, with a search for lower electronic states, 2 runs (109 to 111 atoms): 159 to 308 s each on 16 vCPUs (AMD EPYC, Intel Xeon).", "optB88-vdW single point on a slab in our DFT code, with a search for lower electronic states, 2 runs (109 to 111 atoms): 46 to 88 s each on 16 vCPUs (AMD EPYC, Intel Xeon).", "RPBE single point on a slab in our DFT code, with a search for lower electronic states, 2 runs (109 to 111 atoms): 58 to 111 s each on 16 vCPUs (AMD EPYC, Intel Xeon).", "rev-vdW-DF2 force constants of an adsorbate by finite differences in our DFT code (111 atoms): 249 s on 16 vCPUs (AMD EPYC)."]}